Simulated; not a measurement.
{"material": "amorphous Ti₇₅Nb₂₀Ge₅ oxide", "family": "optical oxide films and glasses", "design": {"base": "Ti", "second": "Ge", "second_percent": 5, "third": "Nb", "third_percent": 20, "fourth": null, "fourth_percent": 0}, "nominal_atomic_percent": {"Ge": 1.61, "Nb": 6.45, "O": 67.74, "Ti": 24.19}, "method": "The learned potential PET-MAD-S 1.6 cooled 6 melts of about 100 atoms (starting temperature 2800 to 3200 K) at 62 to 71 K/ps, with its pressure corrected to DFT's, to 45% of their starting temperature, and then to 300 K in a few ps. r²SCAN+rVV10 then relaxed each glass's atoms and volume at 0 K. Springs kept the hot anions from pairing. So fast a quench leaves more disorder than a real glass has, and the composition may really crystallise or unmix. VASP then calculated the cells in r²SCAN+rVV10 at one k-point, without spin. A cell counts as relaxed if no force is over 0.15 eV/Å. A learned potential proposes how the ions follow a strain or a field, and directions in which it slides are pinned. That can leave one cell's modulus a fifth too high. The moduli are Voigt's averages, an upper bound. Neighbours are counted within 1.32 times the cation's usual distance to its three nearest anions, and their means are over the cations. The mean bond length averages each kind of bond's median. The formation energy is from the elements' crystals and molecules, whose runs had their own cutoff and k-meshes, with no correction. The electrons' responses are plain r²SCAN's. The spectrum is of independent electrons on a finer mesh, with the empty bands raised by HSE06's shift. Tauc's line is fitted where α is 30,000 to 200,000 per cm, and no gap is given where it ends well below the cells' lowest transitions. The index is at 633 nm, from ε∞ in a finite field, with that spectrum's dispersion.", "check_against_measurements": {"summary": "Against measurements on dense films and bulk glasses of oxides and oxynitrides, this method's mean error, and its root-mean-square error in a change, were: density 1% low and 5% (45 cases); Young's modulus 18% low and 21% (29 cases); index 1% high and 3% (34 cases); dielectric constant κ 3% low and 37% (76 cases); Tauc gap 13% low and 23% (31 cases, and 1 with no value). Over amorphous materials of all sorts, they were 1% high and 2% for 50 bond lengths, and 1% high and 13% for 53 coordination numbers. No formation energy or thermal conductivity was compared.", "properties": {"density": {"bar": "met", "least_change_taken_as_resolved": "12%"}, "Young's modulus": {"bar": "missed, with an error in a change of 21% (23% among films), against a bar of 11% and 64% for predicting no change", "least_change_taken_as_resolved": "26%"}, "refractive index": {"bar": "missed, with an error in a change of 4.1% among films, against a bar of 3.5% and 19% for predicting no change", "least_change_taken_as_resolved": "7%"}, "dielectric constant κ": {"bar": "missed, with an error in a change of 37% (45% among films), against a bar of 15% and 90% for predicting no change", "least_change_taken_as_resolved": "57%"}, "Tauc gap": {"bar": "missed, with an error in a change of 23%, against a bar of 9% and 39% for predicting no change", "least_change_taken_as_resolved": "26%"}, "mean bond length": {"bar": "missed, with an error in a change of 2.7% among films, against a bar of 2% and 22% for predicting no change", "least_change_taken_as_resolved": "4%"}, "mean coordination number": {"bar": "missed, with an error in a change of 13% (15% among films), against a bar of 10% and 69% for predicting no change", "least_change_taken_as_resolved": "17%"}}}, "density_g_per_cm3": {"mean": 4.005, "standard_error": 0.059, "cells": 6}, "youngs_modulus_gpa": {"mean": 108.186, "standard_error": 7.57, "cells": 5}, "refractive_index": {"mean": 2.301, "standard_error": 0.032, "cells": 4}, "static_dielectric_constant": {"mean": 24.828, "standard_error": 1.913, "cells": 4}, "tauc_gap_ev": {"mean": 4.084, "standard_error": 0.038, "cells": 4}, "mean_coordination": {"mean": 5.479, "standard_error": 0.073, "cells": 6}, "mean_bond_length_angstrom": {"mean": 1.935, "standard_error": 0.006, "cells": 6}, "formation_energy_ev_per_atom": {"mean": -3.106, "standard_error": 0.009, "cells": 6}, "reuss_lower_bound_on_youngs_modulus_gpa": 97.599, "neighbours": {"Ge": {"O": {"number": 4.2, "median_distance_angstrom": 1.759}}, "Nb": {"O": {"number": 5.947, "median_distance_angstrom": 1.98}}, "O": {"Ge": {"number": 0.103, "median_distance_angstrom": 1.759}, "Nb": {"number": 0.555, "median_distance_angstrom": 1.98}, "Ti": {"number": 1.953, "median_distance_angstrom": 1.931}}, "Ti": {"O": {"number": 5.445, "median_distance_angstrom": 1.931}}}, "spectrum": {"note": "Near and below the gap it includes the defect states that so fast a quench leaves.", "photon_energy_ev": [3.1, 3.6, 4.1, 4.6, 5.1, 5.6, 6.1, 6.6, 7.1], "epsilon_2": [0.0, 0.0, 0.058, 1.498, 4.417, 6.486, 6.809, 6.274, 5.633]}, "notes_on_the_results": {"remarks": ["Cell 6 gave no elastic constants. They came out unstable, which this method's noise can cause.", "HSE06's highest filled and lowest empty levels at Γ, which may be a defect's, lie 4.09, 4.20, 4.03, 4.06 eV apart in the cells. It puts the six levels on each side of the gap 1.15 eV further apart, on average, than r²SCAN does.", "Tauc's line is fitted to the cells' mean r²SCAN spectrum of independent electrons, raised by that much, where α is 30,000 to 200,000 cm⁻¹. α first reaches 10,000 cm⁻¹ at 4.20 eV and 100,000 cm⁻¹ at 4.60 eV.", "The cells' own indices are 2.371, 2.294, 2.323, 2.215, and those cells' mean density is 3.975 g/cm³."]}, "run_times": ["melt and quench on the learned potential PET-MAD-S 1.6 (with VASP's single points, to correct its pressure), 6 runs (99 to 103 atoms): 7,793 to 11,191 s each on 4 vCPUs (AMD EPYC).", "r²SCAN+rVV10 relaxation in VASP, 6 runs (99 to 103 atoms): 956 to 9,910 s each on 16 vCPUs (AMD EPYC, Intel Xeon).", "r²SCAN response to a field in VASP, 4 runs (99 to 103 atoms): 1,921 to 3,018 s each on 16 vCPUs (AMD EPYC, Intel Xeon).", "r²SCAN+rVV10 force constants in VASP, 4 runs (99 to 103 atoms): 1,419 to 3,666 s each on 16 vCPUs (AMD EPYC, Intel Xeon).", "r²SCAN+rVV10 elastic constants in VASP, 5 runs (99 to 103 atoms): 1,343 to 3,790 s each on 16 vCPUs (AMD EPYC).", "HSE06 levels in VASP, 4 runs (99 to 103 atoms): 202 to 295 s each on 16 vCPUs (AMD EPYC, Intel Xeon).", "r²SCAN optical spectrum in VASP, 4 runs (99 to 103 atoms): 735 to 1,474 s each on 16 vCPUs (AMD EPYC, Intel Xeon).", "r²SCAN response to a field in VASP (again, by damped steps, as the Born charges had missed their sum rule) (102 atoms): 8,177 s on 16 vCPUs (AMD EPYC).", "r²SCAN+rVV10 elastic constants in VASP, with no result: 7,487 s on 16 vCPUs (AMD EPYC)."]}